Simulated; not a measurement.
{"formula": "ZrS2", "space_group": "P-3m1", "property": "point defect", "of": {"defect": "F on S's site"}, "method": {"name": "HSE06 supercell at one k-point, with the atoms held where r²SCAN+rVV10 left them after a search in PBEsol, and corrected for its size", "program": "VASP 6.6.1, with our DFT code for the band gap and the permittivities, and pydefect 0.10.1 for the correction"}, "notes": ["Charges from +1 to −1 were calculated, in a supercell of 54 atoms whose images lie 11.0 Å apart. There, at one mean-value k-point, away from Γ, VASP relaxed nine defect structures with PBEsol, and then, with r²SCAN+rVV10, the best at each charge that the defect held. A relaxation stops, often at its first step in the second functional, once it is predicted to gain under 4 meV more in the first or 8 meV in the second, and that gain is counted. One that runs out of steps may have up to 50 meV left. The size correction (after Kumagai and Oba) uses a static permittivity of 6 to 43 by axis.", "Only the nearest neighbours are listed, so longer bonds may be left out.", "A shallow level's depth isn't the hybrid's own, since the model takes its mass and permittivity from the study in r²SCAN.", "The remaining notes are on the crystal's structure and ground state.", "A crystal with this formula and space group has been made, but this one began from another, predicted structure, and needn't have the same arrangement of atoms.", "The gap in r²SCAN+rVV10 is typically 20 to 30% too narrow, by our tests."], "caution": "Some of these results are doubtful; see the notes after them.", "values": {"host_band_gap_eV": 1.68, "stable_charges": [1, 0], "further_charges_may_be_stable": true, "transition_levels": [{"charges": "+1/0", "above_valence_band_eV": 1.66, "below_conduction_band_eV": 0.02, "kind": "shallow donor"}]}, "structure": {"cell": {"a": 3.674, "c": 5.862}, "sites": [["Zr", "1a", 0, 0, 0], ["S", "2d", "1/3", "2/3", 0.2461]], "relaxed_in": "r²SCAN+rVV10", "starting_structure": "a guess, made by putting other elements into another crystal's structure, and relaxing or resizing it with learned potentials"}, "ground_state": {"method": "r²SCAN+rVV10", "program": "our DFT code", "energy_above_hull_meV_per_atom": 0, "magnetic_order": "none"}, "notes_on_the_results": {"notes": ["VASP then ran HSE06 on two of the defect's structures and on the perfect cell, with the atoms held. Those are the states that were stable in r²SCAN or might become so, and the hybrid hasn't tested any other charge. The valence-band top is the perfect cell's highest level, moved by r²SCAN's step from its k-point to the true top, and the gap of 1.7 eV is HSE06's by our DFT code.", "As the Fermi level rises through the gap, the defect's charge goes from +1 to 0. (+1/0) is shallow: no deeper state of its electron was found, and a hydrogen-like model with a calculated band mass of 0.69 free-electron masses binds it by roughly 0.019 eV. No negative state was found to be stable in the gap.", "Counting from the valence-band top, the study from r²SCAN+rVV10's energies, in the same gap, has (+1/0) shallow, about 0.019 eV from the conduction-band bottom by a hydrogen-like model.", "At a charge of +1, it has 3 Zr at 2.33 to 2.37 Å, where S had 3 Zr at 2.57 Å, and lies 0.7 Å off the site.", "In HSE06 some of the charge is in a band at a charge of 0, so that state is left out.", "At a charge of −1 the extra electrons spread widely from each of the search's usual starting structures that settled in PBEsol, whose conduction band lies too low. So three distorted starting structures were relaxed again at a k-point where that band lies 0.22 eV higher. None gave a settled structure with those electrons localised in the gap. A DX centre isn't ruled out.", "These further numbers aren't settled. A state at a charge of 0 isn't counted, since some of the charge is in a band. If it is counted, then by HSE06's own states, at +1 and 0, (+1/0) lies 0.05 eV below the conduction-band bottom. The energy of so spread an electron depends on the cell. At its one k-point, the perfect crystal's lowest empty level lies 0.25 eV above the conduction-band bottom, and the electron gains up to 0.11 eV by exchange with itself.", "The remaining notes are on the crystal's structure and ground state.", "The crystal's relaxation began in space group P-3m1 with 9 atoms in the primitive cell, and ended within 0.03 Å of a smaller cell in that group."], "on_the_method": {"known_error": "Twenty donors' levels were 0.13 eV from measured ones on average, but the eight deeper than 0.1 eV were 0.3 off and the worst 1.2."}}, "run_times": {"this_property": ["Our DFT code, r²SCAN single point, 2 runs (3 atoms): 3 s (144 k-points) and 4 s (700 k-points) on 4 vCPUs (AMD EPYC).", "Our DFT code, r²SCAN single point with band energies, 2 runs (3 atoms, 144 k-points): 4 s (bands at 41 k-points) and 6 s (bands at 127 k-points) on 4 vCPUs (AMD EPYC).", "Our DFT code, HSE06 single point with band energies (3 atoms, 288 k-points, bands at 3 k-points): 15 s on 16 vCPUs (Intel Xeon).", "Our DFT code, r²SCAN single point with band energies (3 atoms, 288 k-points, bands at 4 k-points): 4 s on 4 vCPUs (Intel Xeon).", "Our DFT code, r²SCAN DFPT Γ-point phonons, permittivity and Born charges with their ground state (3 atoms, 288 k-points, further k-points of its own for the field's response): 17 s on 4 vCPUs (Intel Xeon).", "pydefect, finite-size charge corrections, 12 runs: 2 to 3 s each on 4 vCPUs, summing to 26 s.", "Its runs, timed or not, include those on the perfect crystal, and the semilocal search for the defect's structures."]}}